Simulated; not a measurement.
{"material": "amorphous SiO₂/largely crystalline HfO₂ with an oxide layer of 75% Lu and 25% Rb", "family": "dipole layers between amorphous silica and largely crystalline hafnia", "design": {"dopant": "Rb", "codopant": "Lu", "share": 75}, "added_cations_1e14_per_cm2": {"Lu": 5.44, "Rb": 1.81}, "method": "Learned potentials made this structure. NEP89 quenched the two films, and PET-MAD relaxed them, and then, with every mass set to 25 u, melted the middle of the stack at 5000 K, held it at 3200 K for 4.5 ps, cooled it to 1400 K in 9 ps and then to 100 K, and relaxed it. r²SCAN at 500 eV (PAW, Γ point, dipole correction) then relaxed it for up to 12 steps, towards 0.12 eV/Å. Atoms tagged 0 stayed where the potentials put them, and those tagged 2 moved as one body. The undoped stacks' and crystalline oxides' values were calculated beforehand in the DFT code, with the same PAW files. A threshold shift is the vacuum step of a blank, which is the same stack with a layer of HfO₂, less this stack's.", "check_against_measurements": "This method missed its check: for six elements, differences between mean shifts were 0.32 V off, where 0.25 was allowed and predicting no change gives 0.44. That supports a large change's direction, and not its size. The other quantities are unchecked. No measured shift was compared for Lu. No measured shift was compared for Rb.", "limits": "There is no silicon channel, gate metal or fixed charge, and the layer was put at the interface by hand. The potentials have no explicit long-range electrostatics. PET-MAD's energies favour large dipoles more than r²SCAN's do, so it probably exaggerates differences between layers. The slab's free faces can set its gap. The melt's height is fixed by an assumed volume for each oxide, which the added thickness mostly repeats.", "note": "This is one small glass. Its step scatters from glass to glass by 0.6 to 1.2 V, depending on the layer, so only the mean of many is a prediction. A state's shares are as the DFT code divides it among the atoms, and another division would give other shares.", "zero_of_the_shifts": "The blank only adds HfO₂ to HfO₂, which should shift nothing, yet its vacuum step lies 0.26 ± 0.05 V from that of the stack with no layer, for an unknown cause. So the zero of these shifts is unsure by about that much, and those from the blank were mostly more negative than the measured ones.", "threshold_shift_of_all_cells_V": {"mean": -0.663, "standard_error": 0.092, "cells": 127, "mean_from_the_stack_with_no_layer": -0.401}, "r2SCAN": {"vacuum_step_hafnia_less_silica_eV": -0.529, "slab_gap_eV": 4.212, "highest_filled_state_shares": {"O": 0.82, "Si": 0.0, "Hf": 0.01, "Lu": 0.16, "Rb": 0.0}, "lowest_empty_state_shares": {"O": 0.42, "Si": 0.01, "Hf": 0.53, "Lu": 0.03, "Rb": 0.01}, "threshold_shift_V": -1.312, "largest_force_left_eV_per_angstrom": 0.23, "dopants": {"Lu": {"effective_coordination_number": 5.1, "oxygen_bond_angstrom": 2.198, "share_of_its_oxygens_on_Si": 0.22, "share_of_its_oxygens_on_Hf": 0.7}, "Rb": {"effective_coordination_number": 7.51, "oxygen_bond_angstrom": 3.101, "share_of_its_oxygens_on_Si": 0.65, "share_of_its_oxygens_on_Hf": 0.35}}, "Si_O_Si_bridges": 45, "oxygens_on_one_Si": 6, "O_O_bonds": 0}, "structure_from_the_learned_potentials": {"cell_angstrom": [10.5, 10.5, 29.0], "elements": "O Si O Si O O Si Si O Si O Si O O O O Si O O O O Si Si O O O Si O O O O O Si O O O O Si O O O O Si O O Si Si Si O O O Si O O Si O O O O O O Si Si O O O O O Si Si Si Si O Hf O O Hf O O O Hf Hf O O O Hf O Hf O Hf O O Hf O O O O Hf O O O O O Hf Hf O O Hf Hf O O Hf Hf O Hf O O Hf O O O O O O O O Hf O Hf O Hf O O O O O O Hf O O O Hf Hf Hf O O Lu O Lu O Lu O O O Lu Lu Rb Lu O Rb O O", "tags": "001110000111110001010111100110010101011101101011111100110110000000000011112222222112121111212222121111112121222222222121111222211122121211112111111111111111111111", "positions_angstrom": [[10.264, 2.8, 5.311], [2.263, 7.018, 6.856], [1.1, 8.107, 10.259], [7.181, 1.998, 11.704], [3.72, 8.206, 10.652], [3.798, 2.827, 8.101], [10.419, 5.594, 7.351], [8.931, 3.667, 5.82], [3.517, 6.931, 5.853], [4.87, 8.713, 11.7], [4.415, 1.256, 9.921], [3.346, 2.41, 9.639], [0.931, 6.099, 15.871], [5.732, 9.778, 10.82], [2.628, 7.058, 8.436], [5.298, 7.05, 7.676], [6.586, 6.3, 8.269], [8.413, 3.188, 11.786], [7.691, 7.498, 8.334], [8.61, 6.979, 10.629], [1.378, 5.684, 6.672], [9.928, 3.081, 11.209], [5.732, 3.242, 13.83], [9.512, 2.371, 9.819], [0.192, 2.052, 12.243], [4.754, 1.205, 6.159], [3.985, 2.627, 6.496], [6.946, 1.43, 10.177], [0.49, 4.292, 11.093], [5.816, 10.239, 8.13], [1.142, 0.468, 5.941], [4.321, 9.199, 13.15], [9.658, 3.0, 8.381], [2.302, 0.576, 12.8], [2.437, 2.69, 5.948], [5.813, 2.744, 12.268], [10.167, 6.987, 8.128], [7.092, 6.512, 11.151], [3.233, 3.793, 10.471], [7.707, 0.987, 12.812], [7.506, 3.908, 5.034], [0.411, 10.38, 11.03], [5.758, 0.405, 9.675], [3.308, 9.922, 7.251], [7.34, 3.597, 14.201], [5.055, 7.336, 6.089], [0.402, 9.47, 9.729], [9.033, 7.599, 9.156], [6.416, 5.824, 9.826], [5.425, 4.893, 13.958], [9.356, 9.142, 9.418], [2.133, 4.534, 11.438], [1.452, 8.335, 6.348], [1.031, 9.946, 8.348], [2.513, 7.34, 10.033], [1.987, 1.691, 10.254], [5.306, 8.948, 5.866], [2.336, 6.074, 11.0], [6.048, 7.551, 11.841], [5.923, 6.235, 5.224], [10.247, 4.506, 8.533], [1.723, 9.815, 6.926], [6.281, 4.722, 5.795], [6.855, 5.044, 7.284], [4.933, 3.802, 5.867], [8.547, 2.899, 7.203], [9.44, 5.187, 6.13], [0.447, 2.175, 7.796], [0.943, 2.064, 6.227], [4.836, 10.209, 6.824], [1.363, 1.034, 11.617], [7.063, 5.242, 13.921], [2.352, 10.032, 18.227], [2.516, 6.569, 19.924], [0.659, 6.363, 23.903], [0.654, 8.804, 23.964], [9.409, 2.416, 23.542], [2.405, 6.412, 21.944], [4.155, 6.362, 23.901], [2.406, 1.164, 21.96], [2.405, 7.658, 23.533], [4.214, 9.07, 17.892], [9.57, 0.788, 15.276], [9.406, 9.137, 22.151], [4.189, 5.403, 20.411], [5.908, 2.416, 23.542], [4.171, 0.265, 20.223], [7.046, 3.754, 18.526], [9.837, 4.97, 18.272], [1.056, 3.928, 18.534], [5.903, 6.416, 21.943], [2.319, 4.299, 12.992], [0.658, 4.999, 22.426], [2.406, 3.882, 22.145], [7.657, 8.805, 23.966], [0.657, 3.561, 23.961], [4.06, 7.897, 19.646], [9.406, 7.66, 23.535], [7.74, 10.31, 20.275], [1.458, 9.414, 15.524], [7.732, 2.256, 19.689], [5.545, 5.096, 18.244], [7.494, 5.567, 12.384], [5.867, 6.566, 19.706], [4.156, 10.251, 22.442], [0.599, 10.388, 20.386], [9.409, 6.412, 21.947], [4.034, 2.121, 16.65], [7.658, 10.252, 22.445], [5.908, 3.887, 22.147], [7.658, 1.119, 23.919], [2.407, 2.414, 23.542], [0.656, 10.251, 22.443], [9.41, 3.882, 22.143], [7.66, 4.999, 22.424], [0.66, 1.117, 23.919], [4.154, 8.803, 23.962], [9.442, 1.078, 19.859], [4.158, 1.117, 23.918], [6.029, 10.032, 18.26], [3.121, 7.618, 16.839], [7.458, 5.108, 20.122], [5.093, 2.225, 14.853], [5.908, 9.141, 22.155], [7.66, 3.561, 23.957], [5.907, 1.168, 21.96], [5.906, 7.659, 23.533], [0.978, 7.502, 18.926], [0.963, 7.808, 16.883], [4.241, 10.449, 16.183], [4.156, 4.998, 22.426], [2.405, 9.137, 22.151], [3.626, 4.108, 16.136], [9.407, 1.163, 21.961], [10.088, 4.101, 14.422], [7.655, 6.364, 23.897], [0.59, 3.147, 16.767], [2.263, 0.868, 19.698], [0.855, 5.205, 20.331], [9.5, 0.158, 18.105], [4.156, 3.56, 23.958], [2.974, 10.294, 14.553], [4.118, 5.84, 17.05], [6.062, 0.918, 19.715], [9.439, 7.766, 17.158], [2.379, 1.614, 15.401], [7.996, 9.066, 18.172], [7.646, 7.607, 19.58], [9.318, 5.19, 16.152], [5.532, 7.457, 17.598], [9.082, 2.249, 14.005], [2.624, 5.328, 18.28], [7.911, 3.775, 16.867], [5.538, 2.266, 18.204], [1.641, 3.995, 14.98], [9.535, 6.476, 19.673], [10.423, 6.737, 12.89], [0.531, 0.894, 16.616], [2.73, 2.291, 18.282], [6.995, 9.521, 14.555], [0.537, 2.324, 19.619], [7.783, 6.216, 14.927]]}, "structure_after_r2SCAN": {"cell_angstrom": [10.5, 10.5, 29.0], "elements": "O Si O Si O O Si Si O Si O Si O O O O Si O O O O Si Si O O O Si O O O O O Si O O O O Si O O O O Si O O Si Si Si O O O Si O O Si O O O O O O Si Si O O O O O Si Si Si Si O Hf O O Hf O O O Hf Hf O O O Hf O Hf O Hf O O Hf O O O O Hf O O O O O Hf Hf O O Hf Hf O O Hf Hf O Hf O O Hf O O O O O O O O Hf O Hf O Hf O O O O O O Hf O O O Hf Hf Hf O O Lu O Lu O Lu O O O Lu Lu Rb Lu O Rb O O", "tags": "001110000111110001010111100110010101011101101011111100110110000000000011112222222112121111212222121111112121222222222121111222211122121211112111111111111111111111", "positions_angstrom": [[10.264, 2.8, 5.311], [2.263, 7.018, 6.856], [1.203, 8.182, 10.301], [7.345, 2.196, 11.602], [3.88, 8.274, 10.41], [3.798, 2.827, 8.101], [10.419, 5.594, 7.351], [8.931, 3.667, 5.82], [3.517, 6.931, 5.853], [5.053, 8.697, 11.45], [4.504, 1.305, 9.93], [3.405, 2.424, 9.632], [1.428, 5.58, 15.642], [5.911, 9.878, 10.77], [2.628, 7.058, 8.436], [5.298, 7.05, 7.676], [6.586, 6.3, 8.269], [8.542, 3.398, 11.654], [7.691, 7.498, 8.334], [8.72, 6.819, 10.58], [1.378, 5.684, 6.672], [10.086, 3.124, 11.226], [5.986, 3.166, 13.817], [9.658, 2.374, 9.836], [0.356, 2.073, 12.241], [4.754, 1.205, 6.159], [3.985, 2.627, 6.496], [7.028, 1.586, 10.087], [0.663, 4.33, 11.067], [5.816, 10.239, 8.13], [1.142, 0.468, 5.941], [4.524, 8.985, 12.933], [9.658, 3.0, 8.381], [2.372, 0.254, 12.61], [2.437, 2.69, 5.948], [5.954, 2.929, 12.198], [10.167, 6.987, 8.128], [7.195, 6.415, 11.083], [3.32, 3.882, 10.299], [7.884, 1.17, 12.684], [7.506, 3.908, 5.034], [0.336, 10.467, 10.948], [5.863, 0.508, 9.636], [3.308, 9.922, 7.251], [7.557, 3.637, 14.048], [5.055, 7.336, 6.089], [0.402, 9.474, 9.729], [9.043, 7.56, 9.152], [6.501, 5.7, 9.787], [5.629, 4.843, 14.333], [9.366, 9.085, 9.456], [2.297, 4.58, 11.345], [1.452, 8.335, 6.348], [1.031, 9.946, 8.348], [2.592, 7.397, 10.011], [2.08, 1.702, 10.269], [5.306, 8.948, 5.866], [2.485, 6.163, 11.029], [6.214, 7.576, 11.563], [5.923, 6.235, 5.224], [10.247, 4.506, 8.533], [1.723, 9.815, 6.926], [6.281, 4.722, 5.795], [6.855, 5.044, 7.284], [4.933, 3.802, 5.867], [8.547, 2.899, 7.203], [9.44, 5.187, 6.13], [0.447, 2.175, 7.796], [0.943, 2.064, 6.227], [4.836, 10.209, 6.824], [1.417, 0.973, 11.579], [7.271, 5.251, 14.0], [2.758, 9.146, 17.764], [3.115, 5.692, 19.435], [1.194, 5.447, 23.383], [1.189, 7.889, 23.445], [9.943, 1.501, 23.022], [2.939, 5.496, 21.424], [4.689, 5.446, 23.381], [2.94, 0.249, 21.44], [2.94, 6.742, 23.013], [4.758, 8.367, 17.554], [9.88, 0.295, 14.783], [9.94, 8.221, 21.631], [4.762, 4.485, 19.87], [6.442, 1.501, 23.022], [4.682, -0.629, 19.583], [7.637, 2.957, 17.951], [10.246, 4.174, 17.922], [1.54, 3.137, 18.084], [6.437, 5.5, 21.424], [2.676, 4.216, 12.826], [1.193, 4.084, 21.906], [2.94, 2.967, 21.625], [8.191, 7.889, 23.446], [1.191, 2.646, 23.441], [4.612, 7.05, 19.201], [9.94, 6.745, 23.015], [8.201, 9.456, 19.757], [1.726, 8.829, 15.194], [8.304, 1.421, 19.088], [6.168, 4.368, 17.546], [7.446, 5.649, 12.456], [6.409, 5.683, 19.209], [4.691, 9.336, 21.922], [1.099, 9.513, 19.875], [9.943, 5.497, 21.428], [4.433, 1.493, 16.298], [8.192, 9.337, 21.925], [6.442, 2.972, 21.627], [8.192, 0.204, 23.399], [2.941, 1.499, 23.023], [1.191, 9.336, 21.923], [9.944, 2.967, 21.623], [8.194, 4.083, 21.904], [1.194, 0.202, 23.399], [4.689, 7.887, 23.443], [9.917, 0.137, 19.336], [4.692, 0.201, 23.398], [6.547, 9.398, 17.684], [3.688, 6.97, 16.396], [7.891, 4.2, 19.602], [5.689, 1.876, 14.677], [6.442, 8.225, 21.635], [8.194, 2.646, 23.437], [6.441, 0.253, 21.44], [6.44, 6.743, 23.013], [1.575, 6.768, 18.656], [1.578, 7.294, 16.681], [4.598, 9.905, 15.83], [4.69, 4.083, 21.906], [2.94, 8.222, 21.632], [3.922, 3.434, 15.699], [9.942, 0.248, 21.442], [10.371, 3.944, 14.144], [8.189, 5.449, 23.377], [0.96, 2.474, 16.307], [2.727, 0.023, 19.205], [1.42, 4.32, 19.826], [9.902, -0.76, 17.565], [4.69, 2.644, 23.439], [3.206, 9.811, 14.27], [4.672, 5.151, 16.448], [6.587, 0.178, 19.206], [10.033, 6.928, 17.002], [2.762, 1.059, 15.11], [8.315, 8.131, 17.671], [8.161, 6.752, 19.185], [9.778, 4.902, 15.951], [6.14, 6.829, 17.209], [9.204, 2.148, 14.194], [3.14, 4.585, 17.746], [8.544, 2.983, 16.25], [6.043, 1.596, 17.785], [1.929, 3.601, 14.68], [10.148, 5.793, 19.217], [10.658, 6.826, 12.92], [0.774, 0.264, 16.166], [3.22, 1.584, 17.955], [7.156, 9.61, 14.236], [0.948, 1.414, 18.974], [8.134, 6.116, 14.983]]}, "run_times": ["melt and quench of 2 cells with the learned potential PET-MAD, 64 runs (162 atoms): 2,003 to 5,338 s each on 4 vCPUs (AMD EPYC, Intel Xeon).", "r²SCAN relaxation, 128 runs (162 atoms): 145 to 901 s each on 16 vCPUs (AMD EPYC, Intel Xeon).", "HSE06 single point, 4 runs (162 atoms): 586 to 920 s each on 16 vCPUs (AMD EPYC, Intel Xeon)."]}